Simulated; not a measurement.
{"material": "amorphous SiO₂/largely crystalline HfO₂ with an oxide layer of 75% Na and 25% Mo", "family": "dipole layers between amorphous silica and largely crystalline hafnia", "design": {"dopant": "Na", "codopant": "Mo", "share": 25}, "added_cations_1e14_per_cm2": {"Mo": 1.81, "Na": 5.44}, "method": "Learned potentials made this structure. NEP89 quenched the two films, and PET-MAD relaxed them, and then, with every mass set to 25 u, melted the middle of the stack at 5000 K, held it at 3200 K for 4.5 ps, cooled it to 1400 K in 9 ps and then to 100 K, and relaxed it. r²SCAN at 500 eV (PAW, Γ point, dipole correction) then relaxed it for up to 12 steps, towards 0.12 eV/Å. Atoms tagged 0 stayed where the potentials put them, and those tagged 2 moved as one body. The undoped stacks' and crystalline oxides' values were calculated beforehand in the DFT code, with the same PAW files. A threshold shift is the vacuum step of a blank, which is the same stack with a layer of HfO₂, less this stack's.", "check_against_measurements": "This method missed its check: for six elements, differences between mean shifts were 0.32 V off, where 0.25 was allowed and predicting no change gives 0.44. That supports a large change's direction, and not its size. The other quantities are unchecked. No measured shift was compared for Mo. No measured shift was compared for Na.", "limits": "There is no silicon channel, gate metal or fixed charge, and the layer was put at the interface by hand. The potentials have no explicit long-range electrostatics. PET-MAD's energies favour large dipoles more than r²SCAN's do, so it probably exaggerates differences between layers. The slab's free faces can set its gap. The melt's height is fixed by an assumed volume for each oxide, which the added thickness mostly repeats.", "note": "This is one small glass. Its step scatters from glass to glass by 0.6 to 1.2 V, depending on the layer, so only the mean of many is a prediction. A state's shares are as the DFT code divides it among the atoms, and another division would give other shares.", "zero_of_the_shifts": "The blank only adds HfO₂ to HfO₂, which should shift nothing, yet its vacuum step lies 0.26 ± 0.05 V from that of the stack with no layer, for an unknown cause. So the zero of these shifts is unsure by about that much, and those from the blank were mostly more negative than the measured ones.", "threshold_shift_of_all_cells_V": {"mean": -1.388, "standard_error": 0.07, "cells": 127, "mean_from_the_stack_with_no_layer": -1.122}, "r2SCAN": {"vacuum_step_hafnia_less_silica_eV": 0.256, "slab_gap_eV": 3.024, "highest_filled_state_shares": {"O": 0.95, "Si": 0.0, "Hf": 0.05, "Na": 0.0, "Mo": 0.0}, "lowest_empty_state_shares": {"O": 0.37, "Si": 0.0, "Hf": 0.03, "Na": 0.01, "Mo": 0.59}, "threshold_shift_V": -1.841, "largest_force_left_eV_per_angstrom": 0.076, "dopants": {"Mo": {"effective_coordination_number": 4.05, "oxygen_bond_angstrom": 1.793, "share_of_its_oxygens_on_Si": 0.0, "share_of_its_oxygens_on_Hf": 0.62}, "Na": {"effective_coordination_number": 4.88, "oxygen_bond_angstrom": 2.416, "share_of_its_oxygens_on_Si": 0.21, "share_of_its_oxygens_on_Hf": 0.71}}, "Si_O_Si_bridges": 47, "oxygens_on_one_Si": 2, "O_O_bonds": 0}, "structure_from_the_learned_potentials": {"cell_angstrom": [10.5, 10.5, 29.0], "elements": "O O Si O O O O Si O O O Si O O O Si O Si Si O O O O O O O Si O Si Si O O O Si O O Si O Si O Si O O O O Si O O Si O Si O O O O Si O O Si O O Si Si O O Si Si O Si Si O O O Hf O Hf O Hf Hf Hf Hf Hf O O O O O Hf O O O O O O O Hf O Hf O Hf O Hf O O Hf O Hf O Hf O O O Hf O O O O Hf O O O O O Hf O Hf Hf O O O Hf O Hf O O O O Hf O Hf O O O O O O O Na Na Mo O O Na Na Na O O O Na Mo O", "tags": "01110110011110011111010011011001010100000110011000001100011110110000110111122212122222121112121122212221112212111122212212121121121111112222212111111111111111111", "positions_angstrom": [[8.967, 6.445, 8.379], [1.073, 1.72, 12.535], [1.344, 3.266, 12.134], [5.013, 6.726, 9.999], [9.405, 0.626, 8.265], [8.725, 6.189, 12.589], [9.182, 4.802, 10.45], [9.169, 3.607, 6.51], [5.308, 5.463, 5.552], [5.341, 3.188, 13.078], [7.85, 8.883, 12.623], [7.696, 7.329, 12.053], [4.025, 8.212, 11.953], [7.286, 8.563, 8.143], [1.901, 3.538, 7.792], [0.657, 0.157, 12.244], [8.551, 0.326, 10.751], [2.035, 4.329, 9.195], [9.683, 10.387, 9.68], [2.916, 9.459, 9.917], [4.008, 9.13, 7.632], [3.618, 4.703, 9.339], [6.119, 5.39, 7.984], [0.86, 5.498, 9.053], [4.044, 0.486, 11.706], [7.164, 1.099, 12.845], [3.455, 10.267, 8.627], [4.104, 5.51, 12.18], [3.24, 9.542, 11.496], [6.698, 5.622, 6.432], [3.082, 10.198, 5.47], [0.475, 0.187, 10.593], [2.336, 0.606, 7.804], [7.524, 10.322, 11.867], [7.866, 4.524, 6.085], [1.962, 9.703, 12.421], [9.377, 0.523, 6.638], [7.292, 7.122, 6.077], [1.704, 3.716, 6.19], [3.676, 7.601, 5.336], [1.979, 0.696, 6.209], [10.094, 10.088, 13.28], [6.191, 6.914, 12.455], [3.804, 6.419, 7.516], [4.608, 0.813, 9.15], [4.132, 4.325, 13.289], [6.206, 10.038, 10.941], [8.884, 2.026, 6.186], [8.414, 7.812, 9.054], [9.402, 3.874, 8.095], [4.685, 5.792, 8.707], [0.396, 0.261, 6.061], [1.644, 3.48, 10.544], [2.685, 3.593, 13.011], [2.661, 4.949, 5.627], [9.754, 5.168, 9.0], [0.123, 4.007, 5.828], [8.098, 10.305, 15.343], [6.643, 2.583, 12.317], [4.372, 4.769, 14.79], [7.758, 7.42, 10.462], [7.172, 8.71, 6.509], [9.088, 4.685, 12.041], [6.03, 2.213, 10.838], [8.358, 9.813, 6.14], [4.127, 9.036, 6.015], [3.829, 6.07, 5.933], [2.122, 2.226, 5.633], [4.801, 6.839, 11.603], [5.245, 0.812, 10.618], [5.762, 9.239, 5.843], [9.655, 8.798, 9.351], [1.308, 2.315, 18.592], [7.062, 0.407, 16.909], [0.453, 7.496, 15.293], [3.784, 9.691, 22.129], [0.282, 5.81, 23.609], [2.031, 1.855, 23.232], [5.636, 3.771, 16.154], [7.279, 4.447, 22.139], [5.651, 5.496, 19.154], [2.032, 7.107, 23.237], [9.022, 5.857, 21.657], [7.284, 8.255, 23.664], [9.02, 0.606, 21.646], [0.282, 8.253, 23.659], [3.72, 9.756, 19.947], [0.281, 4.444, 22.134], [6.986, 4.057, 20.063], [8.061, 7.515, 15.171], [7.517, 6.328, 18.845], [5.534, 8.577, 21.848], [9.919, 9.039, 17.03], [2.03, 5.856, 21.653], [8.648, 0.819, 18.081], [9.487, 8.917, 14.98], [7.279, 3.002, 23.661], [7.281, 9.693, 22.129], [9.028, 3.331, 21.845], [9.342, 5.918, 19.471], [9.031, 8.577, 21.845], [0.28, 9.692, 22.13], [7.276, 0.56, 23.603], [9.551, 5.83, 17.389], [7.664, 6.258, 16.652], [1.667, 5.976, 18.365], [9.027, 1.856, 23.231], [5.53, 3.33, 21.848], [2.214, 0.61, 19.52], [5.533, 5.859, 21.655], [5.375, 3.527, 18.14], [10.118, 7.669, 19.249], [0.549, 7.32, 17.234], [7.259, 8.932, 17.732], [3.783, 0.557, 23.602], [2.033, 3.327, 21.842], [0.282, 3.0, 23.654], [2.067, 4.21, 19.175], [5.529, 0.607, 21.643], [3.782, 8.252, 23.659], [6.619, 2.076, 15.953], [2.032, 8.577, 21.845], [2.383, 8.317, 17.365], [5.533, 7.106, 23.242], [7.397, 9.409, 20.105], [5.474, 2.38, 19.776], [5.529, 1.853, 23.232], [5.044, 9.816, 16.897], [3.866, 4.718, 20.008], [0.273, 0.56, 23.602], [5.674, 9.174, 19.085], [7.48, 4.554, 15.712], [9.086, 9.544, 18.879], [2.675, 3.931, 17.256], [0.998, 2.17, 15.646], [3.544, 2.128, 19.88], [7.278, 5.81, 23.619], [9.03, 7.107, 23.241], [3.778, 2.999, 23.661], [3.782, 4.444, 22.136], [2.029, 0.604, 21.649], [0.025, 4.14, 12.59], [3.781, 5.809, 23.611], [5.685, 5.765, 17.081], [0.138, 4.394, 20.004], [5.984, 0.8, 18.776], [0.362, 10.192, 19.866], [6.147, 8.48, 14.521], [3.415, 6.043, 16.436], [2.322, 2.178, 16.743], [7.888, 3.622, 12.39], [2.713, 10.225, 15.011], [2.703, 7.451, 19.813], [8.912, 2.53, 15.393], [3.259, 1.405, 13.718], [2.629, 0.47, 17.513], [3.834, 2.263, 15.789], [4.075, 7.909, 15.225], [9.569, 2.165, 19.724], [3.455, 9.22, 16.199], [4.918, 7.362, 19.164]]}, "structure_after_r2SCAN": {"cell_angstrom": [10.5, 10.5, 29.0], "elements": "O O Si O O O O Si O O O Si O O O Si O Si Si O O O O O O O Si O Si Si O O O Si O O Si O Si O Si O O O O Si O O Si O Si O O O O Si O O Si O O Si Si O O Si Si O Si Si O O O Hf O Hf O Hf Hf Hf Hf Hf O O O O O Hf O O O O O O O Hf O Hf O Hf O Hf O O Hf O Hf O Hf O O O Hf O O O O Hf O O O O O Hf O Hf Hf O O O Hf O Hf O O O O Hf O Hf O O O O O O O Na Na Mo O O Na Na Na O O O Na Mo O", "tags": "01110110011110011111010011011001010100000110011000001100011110110000110111122212122222121112121122212221112212111122212212121121121111112222212111111111111111111", "positions_angstrom": [[8.967, 6.445, 8.379], [1.158, 1.796, 12.525], [1.314, 3.354, 12.148], [5.002, 6.797, 9.941], [9.405, 0.626, 8.265], [8.687, 6.249, 12.593], [9.158, 4.839, 10.441], [9.169, 3.607, 6.51], [5.308, 5.463, 5.552], [5.247, 3.307, 13.078], [7.852, 8.97, 12.598], [7.672, 7.409, 12.065], [3.95, 8.262, 11.918], [7.286, 8.563, 8.143], [1.901, 3.538, 7.792], [0.62, 0.278, 12.248], [8.454, 0.356, 10.68], [2.035, 4.335, 9.199], [9.645, 10.407, 9.691], [2.852, 9.491, 9.902], [4.008, 9.13, 7.632], [3.623, 4.702, 9.325], [6.119, 5.39, 7.984], [0.86, 5.498, 9.053], [3.936, 0.529, 11.698], [7.11, 1.204, 12.81], [3.455, 10.267, 8.627], [4.075, 5.579, 12.045], [3.135, 9.581, 11.492], [6.698, 5.622, 6.432], [3.082, 10.198, 5.47], [0.409, 0.298, 10.599], [2.336, 0.606, 7.804], [7.486, 10.408, 11.867], [7.866, 4.524, 6.085], [1.836, 9.702, 12.396], [9.377, 0.523, 6.638], [7.292, 7.122, 6.077], [1.704, 3.716, 6.19], [3.676, 7.601, 5.336], [1.979, 0.696, 6.209], [9.966, 10.352, 13.246], [6.15, 7.018, 12.414], [3.804, 6.419, 7.516], [4.608, 0.813, 9.15], [4.077, 4.494, 13.243], [6.129, 10.096, 11.009], [8.884, 2.026, 6.186], [8.414, 7.812, 9.054], [9.402, 3.874, 8.095], [4.685, 5.792, 8.707], [0.396, 0.261, 6.061], [1.636, 3.519, 10.552], [2.616, 3.78, 13.026], [2.661, 4.949, 5.627], [9.754, 5.168, 9.0], [0.123, 4.007, 5.828], [7.749, 10.538, 15.23], [6.555, 2.68, 12.325], [4.325, 5.121, 14.673], [7.757, 7.454, 10.466], [7.172, 8.71, 6.509], [9.029, 4.746, 12.034], [5.906, 2.285, 10.861], [8.358, 9.813, 6.14], [4.127, 9.036, 6.015], [3.829, 6.07, 5.933], [2.122, 2.226, 5.633], [4.78, 6.93, 11.547], [5.171, 0.858, 10.651], [5.762, 9.239, 5.843], [9.651, 8.813, 9.358], [1.105, 2.854, 18.552], [6.883, 0.856, 16.811], [0.265, 7.87, 15.277], [3.622, 10.326, 22.082], [0.12, 6.445, 23.562], [1.869, 2.49, 23.186], [5.508, 4.2, 16.143], [7.117, 5.082, 22.092], [5.455, 6.075, 19.085], [1.87, 7.742, 23.19], [8.86, 6.492, 21.611], [7.122, 8.89, 23.617], [8.858, 1.242, 21.599], [0.12, 8.888, 23.613], [3.558, 10.362, 19.907], [0.119, 5.079, 22.088], [6.86, 4.682, 20.012], [7.896, 7.826, 15.106], [7.311, 6.93, 18.788], [5.372, 9.212, 21.802], [9.72, 9.487, 16.958], [1.868, 6.491, 21.607], [8.514, 1.319, 17.91], [9.279, 9.272, 14.959], [7.117, 3.637, 23.615], [7.119, 10.328, 22.083], [8.866, 3.966, 21.799], [9.098, 6.446, 19.471], [8.869, 9.212, 21.798], [0.118, 10.327, 22.084], [7.114, 1.195, 23.557], [9.383, 6.267, 17.411], [7.502, 6.687, 16.651], [1.585, 6.459, 18.244], [8.865, 2.492, 23.185], [5.368, 3.966, 21.801], [2.017, 1.182, 19.477], [5.371, 6.494, 21.609], [5.247, 4.044, 18.112], [9.929, 8.17, 19.198], [0.379, 7.758, 17.216], [7.065, 9.458, 17.725], [3.621, 1.192, 23.556], [1.871, 3.963, 21.796], [0.12, 3.635, 23.608], [1.919, 4.711, 19.136], [5.367, 1.243, 21.597], [3.62, 8.887, 23.613], [6.463, 2.517, 15.839], [1.87, 9.212, 21.798], [2.151, 8.875, 17.365], [5.371, 7.741, 23.195], [7.253, 10.025, 20.063], [5.306, 2.923, 19.75], [5.367, 2.488, 23.186], [4.829, 10.354, 16.867], [3.706, 5.295, 19.958], [0.111, 1.195, 23.555], [5.505, 9.75, 19.095], [7.375, 4.937, 15.817], [8.922, 10.06, 18.808], [2.585, 4.394, 17.222], [0.807, 2.732, 15.629], [3.364, 2.725, 19.787], [7.116, 6.445, 23.573], [8.868, 7.743, 23.194], [3.616, 3.635, 23.615], [3.62, 5.079, 22.089], [1.866, 1.24, 21.603], [-0.043, 4.173, 12.571], [3.619, 6.445, 23.564], [5.502, 6.269, 17.0], [-0.002, 4.998, 19.954], [5.824, 1.362, 18.711], [0.174, 10.749, 19.81], [6.012, 8.913, 14.61], [3.227, 6.471, 16.245], [2.177, 2.682, 16.669], [7.781, 3.735, 12.336], [2.452, 10.677, 14.988], [2.519, 8.02, 19.743], [8.935, 3.202, 15.934], [3.38, 1.641, 13.684], [2.432, 0.998, 17.472], [3.676, 2.7, 15.701], [3.886, 8.411, 15.232], [9.346, 2.721, 19.666], [3.241, 9.723, 16.194], [4.734, 7.939, 19.084]]}, "run_times": ["melt and quench of 2 cells with the learned potential PET-MAD, 64 runs (161 atoms): 1,928 to 7,036 s each on 4 vCPUs (AMD EPYC, Intel Xeon).", "r²SCAN relaxation, 127 runs (161 atoms): 103 to 718 s each on 16 vCPUs (AMD EPYC, Intel Xeon).", "HSE06 single point, 4 runs (161 atoms): 745 to 790 s each on 16 vCPUs (AMD EPYC, Intel Xeon)."]}